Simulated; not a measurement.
{"formula": "Mg2Al4Si5O18", "space_group": "Cccm", "property": "point defect", "of": {"defect": "Mg on Al's site", "site": ["Al", "8k", 0.25, 0.25, 0.25]}, "method": {"name": "r²SCAN supercell at one k-point, searched from several starting structures in PBEsol, corrected for its size, and set against HSE06's band edges", "program": "VASP 6.6.1, with our DFT code for the band edges and the permittivity, and pydefect 0.10.1 for the correction", "known_error": "This sort of defect wasn't checked systematically, but donors' levels deeper than 0.1 eV were 0.4 eV from measured ones on average, and anion vacancies' 0.6 eV, and localised holes were up to 0.8 eV too deep; formation energies were 0.5 eV off for Schottky and Frenkel pairs, nearly all in halides, and a like calculation of neutral oxygen vacancies was 0.8 eV off."}, "notes": ["The remaining notes are on the crystal's structure and ground state.", "The gap in r²SCAN is typically 20 to 30% too narrow, by our tests."], "caution": "Some of these results are doubtful; see the notes after them.", "structure": {"cell": {"a": 9.721, "b": 17.09, "c": 9.37}, "sites": [["Mg", "8h", 0, 0.1624, 0.25], ["Al", "8k", 0.25, 0.25, 0.25], ["Al", "8l", 0.1916, 0.0508, 0], ["Si", "4a", 0, 0, 0.25], ["Si", "8l", 0.0781, 0.3071, 0], ["Si", "8l", 0.2381, 0.6355, 0], ["O", "8l", 0.0797, 0.6648, 0], ["O", "8l", 0.1851, 0.3774, 0], ["O", "8l", 0.2499, 0.5435, 0], ["O", "16m", 0.0836, 0.0625, 0.1511], ["O", "16m", 0.1028, 0.2524, 0.1413], ["O", "16m", 0.189, 0.1737, 0.3584]], "relaxed_in": "r²SCAN", "starting_structure": "a calculated one from the Materials Project"}, "values": {"host_band_gap_eV": 6.72, "stable_charges": [0, -1], "further_charges_may_be_stable": true, "transition_levels": [{"charges": "0/-1", "above_valence_band_eV": 2.12, "below_conduction_band_eV": 4.6, "kind": "hole localised at the defect"}], "formation_energy_with_fermi_level_at_valence_band_top_eV": {"0": 1.68, "-1": 3.8}, "formation_energy_with_fermi_level_in_mid_gap_eV": 0.43, "growth_for_these_energies": {"favours_the_defect": "most", "chemical_potentials_from_elements_at_0_K_eV": {"Mg": -5.17, "Al": -6.64}, "in_equilibrium_with": ["O₂ gas at 1000 K and 1 bar", "solid Al₂SiO₅ from the Materials Project", "solid MgSiO₃ from the Materials Project"]}, "opposite_growth": {"chemical_potentials_from_elements_at_0_K_eV": {"Mg": -1.75, "Al": -1.5}, "in_equilibrium_with": ["elemental Si", "solid SiO₂ from the Materials Project", "solid Al₂SiO₅ from the Materials Project"], "adds_to_formation_energy_eV": 1.73}, "unpaired_electrons": {"0": 1, "-1": 0}, "capture_of_a_carrier": {"charge_before": 0, "captures": "electron", "zero_phonon_line_eV": 4.6, "relaxation_energy_eV": 1.45, "mean_phonon_energy_meV": 83, "huang_rhys_factor": 17.5, "classical_barrier_to_nonradiative_capture_eV": 1.72, "emission_peak_if_radiative_eV": 3.15, "emission_width_at_300_K_eV": 0.85}}, "ground_state": {"method": "r²SCAN", "program": "our DFT code", "energy_above_hull_meV_per_atom": 0, "magnetic_order": "none"}, "notes_on_the_results": {"notes": ["Charges from +1 to −1 were calculated, in a supercell of 116 atoms whose images lie 9.7 Å apart. There, at one mean-value k-point, away from Γ, VASP relaxed eight defect structures with PBEsol, and then, with r²SCAN, the best at each charge that the defect held. A relaxation stops, often at its first step in the second functional, once it is predicted to gain under 4 meV more in the first or 8 meV in the second, and that gain is counted. One that runs out of steps may have up to 50 meV left. The size correction (after Kumagai and Oba) uses a static permittivity of 4.4 to 5.0 by axis. Of two sites it is on the one that is lowest at a charge of −1, by 0.96 eV in PBEsol. Its other charges were started only there, and on another site its levels may differ.", "Aligned by the mean electrostatic potential, HSE06's valence-band top lies 0.87 eV below r²SCAN's, and its conduction-band bottom 0.23 eV above r²SCAN's, whose gap is 5.63 eV with the supercell's settings. Unless it is said below, a deep level stays put while those edges move, so its depth changes by that edge's shift.", "At the level (0/−1) the hole is localised on a single O (one with 2 Mg and 1 Si neighbours). Its energy is taken from the orbital that it empties, in the distorted cell with that orbital filled, since r²SCAN would spread it out, and moves with the valence-band top from r²SCAN to HSE06. It isn't known whether the defect can turn positive, since no starting structure put a second hole into the first one's distortion.", "At a charge of −1, it has 4 O at 1.93 Å, where Al had 4 O at 1.76 Å. At a charge of 0 the defect has the localised hole. 82% of its orbital is on one O. The O's bond to Si, of 1.60 Å, lengthens by 0.10 Å, and its 2 bonds to Mg, of 1.93 to 2.03 Å, lengthen by between 0.16 and 0.21 Å.", "At a charge of 0 the defect can capture an electron from the conduction-band bottom, which frees 4.60 eV. The atoms then move, by 2.1 amu^½ Å in mass-weighted distance, and give 1.45 eV to phonons, so the emission peaks at 3.15 eV. Of that relaxation, 0.26 eV is the correction for the cell's size, mostly for the ions' polarisation beyond it. The motion and its forces are only those within the cell. By the forces that set off that motion, the phonons' mean energy is 83 meV, and so the Huang–Rhys factor is 18. That makes the band 0.81 eV wide at half its height in the cold, and 0.85 eV at 300 K. The two states' parabolas cross 1.7 eV up, which is the classical barrier to capture without light. Any error in HSE06's gap passes into these energies. Stiff modes rule the phonons' mean energy, so the Huang–Rhys factor is a lower bound. In our tests in GaN, this method's emission peaks were 0.15 to 0.9 eV too low.", "These further numbers aren't settled. A state at a charge of +1 isn't counted, since this method can't put a further, loosely held hole on the same footing as the trapped first one. If it is counted, then by r²SCAN's own states, at +1, 0 and −1, without the trapped one, (+1/0) lies 0.61 eV above the valence-band top.", "By this method a hole also traps itself in the perfect crystal, by 0.89 eV, so no more than the rest of its depth binds it to the defect.", "O₂ is taken as no richer than at 1000 K and 1 bar, and all else is at 0 K. With the Fermi level less than 2.93 eV below the conduction-band bottom its energy is below zero, so it would form until it had pushed the Fermi level back.", "Only the nearest neighbours are listed, so longer bonds may be left out. HSE06 often makes so wide a gap too narrow, by a few tenths of an eV or, in the widest, by over 2 eV, so levels may lie further from one edge or both than is given, and one just inside the true gap may be missed. The edges' error also passes into the formation energies of charged states, and of those with a shallow or localised carrier.", "The remaining notes are on the crystal's structure and ground state.", "Learned potentials relaxed some other structures of this formula and put them higher, and DFT didn't calculate them, so one may still be lower."]}, "run_times": {"this_property": ["Our DFT code, r²SCAN single point (58 atoms, 16 k-points): 33 s on 4 vCPUs (AMD EPYC).", "Our DFT code, HSE06 single point with band energies (58 atoms, 8 k-points, bands at 1 k-point): 2.2 min on 32 vCPUs (AMD EPYC).", "Our DFT code, r²SCAN single point with band energies (58 atoms, 3×3×3 k-mesh, bands at 4 k-points): 15 s on 16 vCPUs (AMD EPYC).", "Our DFT code, r²SCAN DFPT Γ-point phonons, permittivity and Born charges with their ground state (58 atoms, 16 k-points, further k-points of its own for the field's response): 4.8 min on 16 vCPUs (AMD EPYC).", "pydefect, finite-size charge corrections, 15 runs: 2 to 4 s each on 4 vCPUs, summing to 46 s.", "Its runs, timed or not, include those on the perfect crystal, and any on an element, but not those behind its hull of competing phases."]}}